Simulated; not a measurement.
{"formula": "La2YAg2", "space_group": "P2_1/m", "property": "electric field gradients and quadrupole couplings", "method": {"name": "r²SCAN", "program": "dft", "known_error": "In our tests on 74 crystals, 83 quadrupole couplings of various elements lay typically 10% from the measured ones, and within 25% four times in five, though small ones can be far off."}, "notes": ["The gradients are for atoms at rest. Vzz is the tensor's principal value of largest size. A coupling is the size of eQVzz/h, for the isotope's tabulated quadrupole moment Q (Stone, IAEA, INDC(NDS)-0833, 2021). A site's number counts its element's sites in the structure's order."], "caution": "Some of these results are doubtful; see the notes after them.", "structure": {"cell": {"a": 6.686, "b": 5.084, "c": 8.815, "beta": 109.26}, "sites": [["La", "2e", 0.0932, 0.25, 0.373], ["La", "2e", 0.1211, 0.25, 0.9571], ["Y", "2e", 0.5406, 0.25, 0.761], ["Ag", "2e", 0.6089, 0.25, 0.4419], ["Ag", "2e", 0.6286, 0.25, 0.1134]], "relaxed_in": "r²SCAN", "starting_structure": "a calculated one from the Alexandria database"}, "values": {"sites": {"La1": {"Vzz_1e21_V_per_m2": -10.4, "asymmetry": 0.96, "Vzz_axis": "towards a neighbouring Ag", "isotope": "139La", "quadrupole_coupling_size_MHz": 51.8, "highest_NQR_line_MHz": 9.99}, "La2": {"Vzz_1e21_V_per_m2": -11.4, "asymmetry": 0.13, "Vzz_axis": "at 17° to its shortest bond (to Ag)", "isotope": "139La", "quadrupole_coupling_size_MHz": 56.7, "highest_NQR_line_MHz": 12.1}, "Y": {"Vzz_1e21_V_per_m2": 5.42, "asymmetry": 0.3}, "Ag1": {"Vzz_1e21_V_per_m2": 3.79, "asymmetry": 0.38}, "Ag2": {"Vzz_1e21_V_per_m2": 4.49, "asymmetry": 0.5}}}, "ground_state": {"method": "r²SCAN", "program": "dft", "energy_above_hull_meV_per_atom": 37, "magnetic_order": "none"}, "notes_on_the_results": {"notes": ["At Y, Ag1 and Ag2, a coarser mesh of k-points may change the gradient by up to a quarter, or by 0.04 × 10²¹ V/m² where it is small.", "Where the asymmetry is near 1, Vzz's sign and axis say little."]}, "run_times": {"this_property": ["r²SCAN single point with electric field gradients, 2 runs (10 atoms): 20 s (672 k-points) and 84 s (1,408 k-points) on 16 vCPUs."]}}